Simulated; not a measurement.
{"formula": "Y7Rh3", "space_group": "P6_3mc", "property": "phonon-limited electrical resistivity", "method": {"name": "An attempt at harmonic phonons and their coupling to each spin's electrons by linear response in PBEsol, without spin–orbit coupling", "program": "dft", "known_error": "It leaves out magnons and disorder of the spins, and in our tests it gave 0.24 to 0.79 times the measured resistivities of seven magnets that are ordered at 300 K, and Fe's current a polarisation of 21%, against 77% measured in a film (arXiv:2412.20531)."}, "notes": ["It's in PBEsol since we don't run r²SCAN's linear response on magnets.", "The remaining notes are on the crystal's structure and ground state.", "A real form can lie above another if it is made at high pressure or temperature. DFT can also misrank two forms, as r²SCAN puts rutile above anatase, and hcp Co above bcc."], "caution": "The crystal's structure or ground state is in some doubt; see the notes after the results.", "structure": {"cell": {"a": 9.823, "c": 6.229}, "sites": [["Y", "2b", "1/3", "2/3", 0], ["Y", "6c", 0.1246, 0.8754, 0.2037], ["Y", "6c", 0.4582, 0.5418, 0.5208], ["Rh", "6c", 0.1892, 0.8108, 0.7798]], "relaxed_in": "r²SCAN", "starting_structure": "a calculated one from the Materials Project"}, "values": {"resistivity_300K_microohm_cm": null}, "ground_state": {"method": "r²SCAN", "program": "dft", "energy_above_hull_meV_per_atom": 6, "magnetic_order": "ferromagnetic"}, "notes_on_the_results": {"notes": ["No value is given. PBEsol loses its moments, so the response would be of another state than the ground state's. Either state may be the real one.", "The remaining notes are on the crystal's structure and ground state.", "The crystal lies 6 meV per atom above another structure of this formula, one built by analogy with a form of Pr₇Ru₃, in space group Pnma.", "DFT often gives a metal weak moments that the real one lacks, so this one's may not be real."]}, "run_times": {"this_property": ["PBEsol single point, 2 runs (20 atoms): 50 s (36 k-points, spin-polarised) and 64 s (200 k-points) on 4 vCPUs (Intel Xeon).", "PBEsol single point (20 atoms, 200 k-points, spin-polarised): 33 s on 16 vCPUs (AMD EPYC).", "PBEsol relaxation (20 atoms, 96 k-points, 5 steps): 18 s on 16 vCPUs (AMD EPYC).", "Together these used 21 vCPU-minutes."]}}